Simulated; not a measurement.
{"formula": "Ba5LaTe6", "space_group": "C2/m", "property": "electric field gradients and quadrupole couplings", "method": {"name": "r²SCAN+rVV10", "program": "dft", "known_error": "In our tests on 74 crystals, 83 quadrupole couplings of various elements lay typically 10% from the measured ones, and within 25% four times in five, though small ones can be far off."}, "notes": ["Spin–orbit coupling is left out, which can move the gradients at and beside Te. In our tests it moved some heavy elements' by next to nothing, and Bi's in Bi₂Se₃ by over half."], "caution": "Some of these results are doubtful; see the notes after them.", "values": {"sites": null}, "structure": {"cell": {"a": 8.458, "b": 14.637, "c": 8.439, "beta": 109.51}, "sites": [["Ba", "2a", 0, 0, 0], ["Ba", "4g", 0, 0.3292, 0], ["Ba", "4h", 0, 0.1656, 0.5], ["La", "2d", 0, 0.5, 0.5], ["Te", "4i", 0.2636, 0, 0.7433], ["Te", "8j", 0.2391, 0.3406, 0.7399]], "relaxed_in": "r²SCAN+rVV10", "starting_structure": "a calculated one from the Alexandria database"}, "ground_state": {"method": "r²SCAN+rVV10", "program": "dft", "energy_above_hull_meV_per_atom": 20, "magnetic_order": "none"}, "notes_on_the_results": {"notes": ["The gradients are for atoms at rest. Vzz is the tensor's principal value of largest size, in 10²¹ V/m², and η its asymmetry. C_Q is the size of eQVzz/h, for ¹³⁹La, which has spin 7/2 and Q = +206 mb (Stone, IAEA, INDC(NDS)-0833, 2021). A site's number counts its element's sites in the structure's order. None is given as a value, since a gradient at La didn't settle.", "The gradient at La didn't settle, since its Vzz of about −0.12 changes by 0.07 on a coarser mesh of k-points.", "Vzz at other sites: Ba1 +4.57, Ba2 −2.37, Ba3 +1.17, Te1 +4.22, Te2 +4.08.", "At another element's site that isn't called unsure, a coarser mesh of k-points may change the gradient by up to a quarter, or by 0.04 × 10²¹ V/m² where it is small.", "The remaining notes are on the crystal's structure and ground state.", "The ground state's Fermi level lies about 0.5 eV above a gap of about 1.8 eV, with 1 electron between them for every 12 atoms."]}, "run_times": {"this_property": ["r²SCAN+rVV10 single point with electric field gradients, 2 runs (12 atoms): 22 s (192 k-points) and 38 s (448 k-points) on 16 vCPUs (AMD EPYC)."]}}